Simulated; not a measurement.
{"film": "amorphous In–Ga–Zn oxide (In:Ga:Zn = 10:1:1)", "defect": "one H in an oxygen vacancy", "method": "Plane-wave PAW DFT in VASP 6.6.1, with the potentials In_d, Ga_d_GW, Zn, O and H, at 450 eV, in a periodic amorphous cell of about 72 metal atoms, made self-consistent at the one k-point (¼, ¼, ¼). Each run begins with a rough one in PBEsol, which in a charged cell gives a BRMIX warning, as it starts from neutral atoms. Every run is a single point at a structure that r²SCAN relaxed in our DFT code, in a cell that a learned potential had quenched. A defect's structure is a minimum from a search about one site. It needn't be the lowest there, nor its charge the stable one. The cell has one defect for about 100 O, and a uniform background cancels any charge. Its O are matched to the perfect film's by the least movement, which also names any vacant site, and a distance from the defect is from the nearest of that site and its H. r²SCAN and LAK are meta-GGAs, and HSE06 is a screened hybrid. A quadrupole coupling, as NMR sees it, is C_Q = eQV_zz/h, where V_zz is the largest principal value in size of the electric field gradient at the nucleus, with the atoms at rest and no spin. η is that tensor's asymmetry, from 0 to 1, and near 1 the sign of C_Q means little. Q is 2.85783 for ²H, −25.58 for ¹⁷O, 772 for ¹¹⁵In, 107 for ⁷¹Ga and 122 for ⁶⁷Zn, in mb (Pyykkö, Mol. Phys. 116, 1328, 2018), the last good to 8%. The cores are frozen, so their polarisation is left out. The atoms described are any H, any hydroxyl's O, the nearest metal to any H on metal and, where electrons are trapped, the nearby metal or pair of metals whose spheres gain most s electrons in r²SCAN. Beside an H, those must also match the metals that hold the electrons in our DFT code. If that leaves no O or no metal, the most changed one is added, which is that within 4 Å whose 1s level the defect moves most, up or down. In, Ga and Zn count as bonded to O within 2.65, 2.35 and 2.5 Å, and to H within 2.45, 2.2 and 2.25, and H to O within 1.3.", "film's_making": "The film is modelled by 7 cubic, periodic and stoichiometric cells of 177 atoms, with no surface and no hydrogen of their own. A learned potential cooled each from a melt, at 30 K/ps from 1,900 to 700 K, at no pressure. Most compositions were cooled more slowly, but those like this one then tend to crystallise. 1 more of this film's cells was dropped for beginning to crystallise. r²SCAN relaxed the cells to zero pressure, though a cube keeps a shear stress of about 1 GPa, and aged them: it put a vacancy (neutral, and +2) or a proton at each O, or a hydride beside each metal atom, relaxed, undid that and relaxed again, and kept any form that was over 0.04 eV lower with no O–O or metal–metal bond. A wider search can still find lower ones. A sputtered or ALD film isn't made so, and its structure may differ.", "known_errors": "Against PySCF's r²SCAN with all electrons in 11 small molecules, the gradients at In, Ga and Zn were on average 10 to 12% too small with the usual potentials, and 2 to 4% with semicore ones, which free the next s and p shells. With either they were about 4% too small at O, and 3% too large at H. In four cells of amorphous InGaZnO₄, semicore potentials raised In's by 10%, Ga's by 9% and Zn's by 4%. No value here is corrected for that. In five defects' cells with the usual potentials, a cutoff of 600 eV or four k-points moved an element's in r²SCAN by under 1% on average. No larger cell was tried, and no second code has repeated a film.", "lab_check": "Against seven measured couplings of Zn, Ga and O in crystalline oxides and hydroxides, r²SCAN's median miss was 20%, which misses our bar of 15%, LAK's 20% and HSE06's 18%. r²SCAN's were 20 to 26% too small at three Ga, 43% at the one Zn, and up to 17% too large at three O. With semicore potentials, which we tried afterwards, its median miss was 18%. We found none at In or H, or in a film.", "series": "Quadrupole couplings: single H atoms in oxygen vacancies in amorphous In–Ga–Zn oxide (In:Ga:Zn = 10:1:1)", "cell": {"name": "cell 4, site 130", "atoms_with_no_defect": "In60 Ga6 Zn6 O105", "side_Å": 13.36, "film's_density_g/cm³": 6.57}, "charge": "−1", "hydrogen_is": "H on metal", "metals_about_the_vacant_site_in_the_perfect_film": "In2Ga", "atoms_within_4_Å_of_the_defect_or_described_below,_by_their_numbers_in_this_cell,_xyz_in_Å": "the vacant site: -0.23 0.29 -0.26; H 176: 0.00 0.00 0.00; Ga 64: 0.28 -1.34 0.80; In 27: -1.94 1.98 0.87; O 88: -1.18 -1.65 1.91; O 130: -0.61 1.39 2.34; In 21: 1.59 1.08 2.07; O 114: 1.69 -1.02 2.03; O 172: -1.05 3.10 -0.62; O 118: 0.51 -2.91 -0.05; In 29: 0.83 2.80 -1.46; O 164: 2.32 1.32 -1.40; O 151: -3.31 0.78 -0.18; O 141: -2.71 -1.62 -0.99; In 13: 2.75 -0.87 -1.54; O 99: 1.71 2.84 0.94; O 127: -1.68 0.25 -3.39; O 162: 1.10 -1.54 -3.04; In 26: -3.13 -1.48 1.00; In 20: -3.30 0.15 -2.16; O 78: 0.09 2.61 -3.38; Zn 67: -0.85 -1.45 -3.71; In 1: -1.51 -0.16 3.65", "about_this_form": ["A wider search in r²SCAN has since found a lower form at this site and charge.", "In r²SCAN this form's highest filled level lies over the conduction edge or within 0.3 eV of it, so in a larger cell the band may take its electrons.", "Its H is bonded as at charge +1, and metals nearby trap the two further electrons. Except in Ga-rich films with no In, such forms nearly always lie over their site's form at +1 in HSE06, even with the Fermi level at the conduction edge.", "The film doesn't go back once this defect is undone, so its changes include a lasting rearrangement."], "nuclei": [{"nucleus": "²H of atom 176", "is": "an H on metal", "neighbours_(and_how_many_O_each_metal_has)": "Ga at 1.59 Å (3 O); nearest O at 2.79 and 2.79 Å", "C_Q_MHz": {"r²SCAN": 0.068, "LAK": 0.071, "HSE06": 0.069}, "η": {"r²SCAN": 0.01, "LAK": 0.01, "HSE06": 0.01}}, {"nucleus": "¹⁷O of atom 127", "is": "the most changed O within 4 Å", "neighbours_(and_how_many_O_each_metal_has)": "Zn at 1.91 Å (4 O), In at 2.04 Å (5 O), In at 2.10 Å (5 O)", "from_the_defect_Å": 3.45, "in_the_perfect_film": "Zn at 2.04 Å (4 O), In at 2.10 Å (5 O), In at 2.22 Å (6 O), In at 2.24 Å (6 O)", "moved_from_there_Å": 0.21, "in_the_perfect_film_in_r²SCAN": {"C_Q_MHz": -1.87, "η": 0.93}, "C_Q_MHz": {"r²SCAN": 5.28, "LAK": 4.75, "HSE06": 5.59}, "η": {"r²SCAN": 0.49, "LAK": 0.52, "HSE06": 0.45}}, {"nucleus": "⁷¹Ga of atom 64", "is": "the nearest metal to an H on metal", "neighbours": "O at 1.80, 1.87 and 1.90 Å; H at 1.59 Å; nearest metal In at 3.03 Å", "from_the_defect_Å": 1.59, "in_the_perfect_film": "O at 1.81, 1.85, 1.86 and 1.87 Å; nearest metal In at 3.08 Å", "moved_from_there_Å": 0.15, "in_the_perfect_film_in_r²SCAN": {"C_Q_MHz": 8.1, "η": 0.68}, "C_Q_MHz": {"r²SCAN": -18.1, "LAK": -18.0, "HSE06": -18.7}, "η": {"r²SCAN": 0.44, "LAK": 0.43, "HSE06": 0.43}}, {"nucleus": "¹¹⁵In of atom 13", "is": "a metal with a share of the trapped electrons", "neighbours": "O at 2.16, 2.23, 2.33 and 2.64 Å; nearest metal In at 3.03 Å", "from_the_defect_Å": 3.27, "in_the_perfect_film": "O at 2.10, 2.17, 2.19, 2.20, 2.22 and 2.29 Å; nearest metal Zn at 3.06 Å", "moved_from_there_Å": 2.72, "s_electrons_gained_in_r²SCAN": 0.27, "in_the_perfect_film_in_r²SCAN": {"C_Q_MHz": -141, "η": 0.43}, "C_Q_MHz": {"r²SCAN": -186, "LAK": -192, "HSE06": -200}, "η": {"r²SCAN": 0.35, "LAK": 0.34, "HSE06": 0.36}}], "other_atoms_within_4_Å": {"columns": "the atom (and its neighbours), its distance from the defect in Å, C_Q in MHz in the perfect film in r²SCAN, the same here in r²SCAN, LAK and HSE06, and η here in r²SCAN", "rows": ["In 27 (4 O, was 5 O) 2.66 -162 -206 -203 -218 0.94", "O 88 (In3Ga) 2.79 -2.36 -1.97 -1.90 -2.02 0.68", "O 130 (In4) 2.79 -1.39 -2.93 -2.79 -3.05 0.26", "In 21 (5 O) 2.83 -308 -183 -182 -194 0.80", "O 114 (In3Ga, was In2Ga) 2.83 4.75 2.35 2.26 2.60 0.70", "O 172 (In3) 2.95 6.56 6.41 5.95 6.73 0.24", "O 118 (In2Ga) 2.96 4.51 4.99 4.61 5.33 0.34", "In 29 (5 O) 2.97 82 138 137 146 0.78", "O 164 (In4) 2.97 2.38 -2.89 -2.67 -2.98 0.57", "O 151 (In3Ga) 3.12 2.97 3.67 3.50 3.81 0.66", "O 141 (In3) 3.22 3.81 3.97 3.67 4.17 0.76", "O 99 (In4, was In3) 3.42 4.66 2.53 2.38 2.68 0.52", "O 162 (In3Zn) 3.58 1.97 3.55 3.24 3.69 0.05", "In 26 (6 O) 3.60 -203 -206 -205 -219 0.53", "In 20 (5 O) 3.62 142 157 156 165 0.50", "O 78 (In3, was In4) 3.90 2.96 6.29 5.82 6.57 0.63", "Zn 67 (4 O) 3.91 -16.7 12.2 12.3 12.4 0.72", "In 1 (6 O) 3.96 172 157 155 162 0.78"]}, "run_times": ["r²SCAN ground state, with core levels and field gradients, in VASP, 2 runs (177 atoms): 661 to 833 s each on 16 vCPUs (AMD EPYC, Intel Xeon).", "LAK ground state, with core levels and field gradients, in VASP (177 atoms): 732 s on 16 vCPUs (Intel Xeon).", "HSE06 ground state, with core levels and field gradients, in VASP (177 atoms): 3,022 s on 16 vCPUs (AMD EPYC)."]}